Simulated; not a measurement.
{"formula": "Sr2Ge2Se5", "space_group": "P2_1/c", "property": "orbital make-up of the electronic states", "method": {"name": "r²SCAN+rVV10, with Löwdin's projections of the states", "program": "our DFT code", "known_error": "In our tests on 61 crystals, our DFT code and VASP agreed within 0.05 eV on a centre and 1 point on a share nine times in ten, but another choice of orbitals often changes a share by 10 to 60% of itself, and typically moves a centre by 0.1 eV, or by 0.3 for an early metal's d and 0.7 for a metal's p."}, "notes": ["Our DFT code projects the states on free atoms' orbitals, made orthogonal by Löwdin's method, and our own script averages over energy, so counts and shares are approximate.", "A shell's centre is the mean energy of the middle 80% of its filled states, over all its element's atoms, and its marks are the means around their 10% and 90% points. Its count includes its share of the bonds, so a formally empty shell has one too.", "Energies are from the valence-band top, and states are counted down to −17 eV. A shell may have gaps between its marks, so its centre is a mean and needn't be a level. Weight in a distant band can pull a mark far out, and the centre too.", "The shares of the highest filled and the lowest empty state are means over any states that are degenerate with them. Those within 0.3 eV can differ, since a flatter band nearby can outweigh that state.", "The rest of the states lies in shells that aren't named, such as most elements' outer s, or in no orbital, as between the atoms. Most metals' empty p shells aren't projected on, so their neighbours' counts and shares take in part of that weight.", "The empty d shell of Sr is projected on for the shares, and not for the counts.", "The d shell of Sr is wide enough to take in part of the neighbours' states, so its weight in the filled states can be too high.", "These states are calculated without spin–orbit coupling, which would split Se 4p.", "The remaining notes are on the crystal's structure and ground state.", "The gap in r²SCAN+rVV10 is typically 20 to 30% too narrow, by our tests."], "structure": {"cell": {"a": 8.451, "b": 12.29, "c": 12.094, "beta": 130.58}, "sites": [["Sr", "4e", 0.0142, 0.1625, 0.4685], ["Sr", "4e", 0.4597, 0.6971, 0.5211], ["Ge", "4e", 0.1589, 0.0507, 0.1638], ["Ge", "4e", 0.4861, 0.0195, 0.6879], ["Se", "4e", 0.0656, 0.2056, 0.2214], ["Se", "4e", 0.0996, 0.0887, 0.9406], ["Se", "4e", 0.253, 0.5575, 0.9575], ["Se", "4e", 0.3224, 0.5079, 0.286], ["Se", "4e", 0.4776, 0.7125, 0.7928]], "relaxed_in": "r²SCAN+rVV10", "starting_structure": "a calculated one from the Materials Project"}, "values": {"filled_shells": {"Ge 4s": {"electrons_per_atom": 1.3, "centre_eV": -9.02, "lower_mark_eV": -13.7, "upper_mark_eV": -4.7}, "Ge 4p": {"electrons_per_atom": 2.3, "centre_eV": null, "lower_mark_eV": null, "upper_mark_eV": -1.5}, "Se 4p": {"electrons_per_atom": 4.8, "centre_eV": -1.92, "lower_mark_eV": -4.5, "upper_mark_eV": -0.5}}, "shares_within_0.3_eV_of_the_valence_band_top_percent": {"Se 4p": 88, "Sr 4d": 5, "Ge 4p": 4, "Ge 4s": 1, "the rest": 2}, "shares_within_0.3_eV_of_the_conduction_band_bottom_percent": {"Se 4p": 45, "Ge 4s": 33, "Ge 4p": 8, "Sr 4d": 7, "the rest": 8}, "shares_of_the_highest_filled_state_percent": {"Se 4p": 92, "Sr 4d": 5, "Ge 4p": 1, "the rest": 1}, "shares_of_the_lowest_empty_state_percent": {"Se 4p": 40, "Ge 4s": 39, "Sr 4d": 11, "Ge 4p": 2, "the rest": 9}}, "ground_state": {"method": "r²SCAN+rVV10", "program": "our DFT code", "energy_above_hull_meV_per_atom": 0, "magnetic_order": "none"}, "notes_on_the_results": {"notes": ["Part of Ge 4p lies far down, among the s bands, which pull its lower mark down to −12.5 eV, and can pull its centre too, which comes out at −4.90 eV, so neither is given as a value."]}, "run_times": {"this_property": ["Our DFT code, r²SCAN+rVV10 single point with density of states, 2 runs (36 atoms, 3×3×3 k-mesh, 210-point k-mesh for the density of states): 4.1 to 4.4 min each on 16 vCPUs (AMD EPYC).", "Of these, the runs added for the analysis of the shells (methods run: r²SCAN+rVV10) used 66 vCPU-minutes.", "Of these, the runs added for the analysis of the band edges (methods run: r²SCAN+rVV10) used 70 vCPU-minutes.", "A calculation may also rest on runs that weren't added for it."]}}